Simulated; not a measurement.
{"formula": "Ru5AlSi4", "space_group": "P4/mmm", "property": "relaxed structure and formation energy", "method": {"name": "r²SCAN", "program": "dft", "known_error": "On alloys and other crystals with few anions or none in our tests, it missed measured formation enthalpies by 0.05 eV per atom and volumes by 1.5% on average. Its competing phases and elements may have used one too. Put on one zero, their energies agreed within 0.13 meV per atom in nine of ten, but about one magnetic run in fifty ended in another state."}, "notes": ["A learned potential took the relaxation's first steps, and DFT finished it. No distortion of lower symmetry was looked for, except any that an order of spins or orbitals brings, so the crystal may be unstable against one.", "The hull is built from a list of measured and predicted phases of these elements, in the same method. Most of those were relaxed by a learned potential and then loosely by DFT, which in a few left the potential's cell as it was.", "In our tests the cohesive energies of 22 transition metals missed by 0.4 eV per atom on average, and a compound carries its elements' errors in proportion.", "The states at the Fermi level are averaged over about 0.1 eV.", "A label such as Ru1 counts that element's sites, in the structure's order.", "The formation energy is relative to hcp Ru, fcc Al and diamond Si.", "Our list of phases has no other structure of this formula, so none was compared."], "values": {"formation_energy_eV_per_atom": -0.715, "energy_above_hull_meV_per_atom": 4, "cohesive_energy_eV_per_atom": 6.09, "band_gap_eV": 0.0, "states_at_fermi_level_per_eV_per_atom": 0.17, "unenhanced_sommerfeld_coefficient_mJ_per_K2_per_mol_of_atoms": 0.39, "density_g_per_cm3": 8.57, "volume_Å3_per_atom": 12.5, "magnetic_order": "none", "dimensions_of_bonding": 3, "is_polar": false, "nearest_neighbours_Å": {"Ru–Si": 2.46, "Ru–Al": 2.59}, "neighbours": {"Ru1": "8 Si at 2.53 Å and 6 Ru (2 at 2.89 and 4 at 2.92 Å)", "Ru2": "8 Si (4 at 2.51 and 4 at 2.58 Å) and 6 Ru (1 at 2.87, 1 at 2.89 and 4 at 2.92 Å)", "Ru3": "4 Si at 2.46 Å, 4 Al at 2.59 Å and 6 Ru (1 at 2.87, 4 at 2.92 and 1 at 3.14 Å)", "Al": "8 Ru at 2.59 Å, 2 Si at 2.90 Å and 4 Al at 2.92 Å", "Si1": "8 Ru (4 at 2.51 and 4 at 2.53 Å) and 6 Si (4 at 2.92, 1 at 2.94 and 1 at 2.96 Å)", "Si2": "8 Ru (4 at 2.46 and 4 at 2.58 Å), 1 Al at 2.90 Å and 5 Si (4 at 2.92 and 1 at 2.96 Å)"}, "lowest_mixture_of_other_formulas": [{"formula": "Ru6AlSi5", "space_group": "Immm", "share_of_atoms": 0.6, "formation_energy_eV_per_atom": -0.71, "structure_is_by_analogy": true}, {"formula": "Ru4AlSi3", "space_group": "R-3m", "share_of_atoms": 0.4, "formation_energy_eV_per_atom": -0.733, "structure_is_from": "our own calculations"}], "energy_above_that_mixture_meV_per_atom": 4}, "structure": {"cell": {"a": 2.921, "c": 14.647}, "sites": [["Ru", "1a", 0, 0, 0], ["Ru", "2g", 0, 0, 0.1971], ["Ru", "2g", 0, 0, 0.3928], ["Al", "1d", 0.5, 0.5, 0.5], ["Si", "2h", 0.5, 0.5, 0.1003], ["Si", "2h", 0.5, 0.5, 0.3022]], "relaxed_in": "r²SCAN", "before_relaxation": {"source": "a calculated one from the Open Quantum Materials Database", "space_group": "P4/mmm", "cell": {"a": 2.949, "c": 14.791}, "sites": [["Ru", "1a", 0, 0, 0], ["Ru", "2g", 0, 0, 0.1973], ["Ru", "2g", 0, 0, 0.3931], ["Al", "1d", 0.5, 0.5, 0.5], ["Si", "2h", 0.5, 0.5, 0.1004], ["Si", "2h", 0.5, 0.5, 0.3023]]}}, "notes_on_the_results": {"notes": ["The relaxed crystal is itself among the listed phases, one from OQMD.", "No lower state came from starting with parallel spins."]}, "run_times": {"relaxation_and_ground_state": ["The learned potential PET-MAD, first guess at the structure, which DFT may not use (10 atoms): 9 s on 4 vCPUs (AMD EPYC).", "r²SCAN single point, 5 runs (10 atoms): from 9 s (288 k-points, light settings) to 20 s (864 k-points) on 4 vCPUs (AMD EPYC), summing to 64 s.", "r²SCAN relaxation (10 atoms, 324 k-points, 5 steps): 20 s on 4 vCPUs (AMD EPYC).", "r²SCAN relaxation (10 atoms, 864 k-points, 4 steps): 11 s on 16 vCPUs (AMD EPYC).", "r²SCAN single point with band energies (10 atoms, 392 k-points, bands at 175 k-points): 9 s on 16 vCPUs (AMD EPYC).", "Together these used 12 vCPU-minutes."]}}